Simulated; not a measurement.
{"formula": "BaClF", "space_group": "P4/nmm", "property": "quasiparticle band gap", "method": {"name": "G₀W₀ from r²SCAN, without phonons or spin–orbit coupling, but for the values that name the coupling", "program": "dft", "known_error": "In our tests on 11 crystals to which it gave over 7 eV, G₀W₀ from r²SCAN missed the measured band gap by 0.45 eV on average and by up to 0.9, and was too wide in all five oxides and too narrow in three of four fluorides."}, "notes": ["For the gap with spin–orbit coupling, each band edge is moved as the coupling moves it in r²SCAN.", "Excitons absorb light below this gap: in our calculations on halides by 0.1 eV in a network with a narrow gap, as in PbI₂, and by 0.5 to 2.3 eV where the gap is wide or the complexes are separate, as in NaCl, LiF and Cs₂TiBr₆.", "The DFT code gives the quasiparticle levels, and our own scripts extrapolate them in plane waves and k-points and interpolate them onto a denser mesh of k-points."], "values": {"band_gap_eV": 8.62, "gap_type": "direct", "valence_top_at": "Γ", "conduction_bottom_at": "Γ", "least_direct_gap_eV": 8.62, "numerical_error_eV": 0.09, "quasiparticle_weight_at_valence_top": 0.81, "quasiparticle_weight_at_conduction_bottom": 0.87, "gap_between_the_same_states_in_r²SCAN_eV": 5.95, "gap_between_the_same_states_with_bare_exchange_eV": 14.4, "band_gap_with_spin_orbit_eV": 8.58, "least_direct_gap_with_spin_orbit_eV": 8.58}, "structure": {"origin_choice": 2, "cell": {"a": 4.405, "c": 7.24}, "sites": [["Ba", "2c", 0.25, 0.25, 0.2039], ["Cl", "2c", 0.25, 0.25, 0.6495], ["F", "2a", 0.75, 0.25, 0]], "relaxed_in": "r²SCAN", "starting_structure": "a measured one from the Crystallography Open Database"}, "ground_state": {"method": "r²SCAN", "program": "dft", "energy_above_hull_meV_per_atom": 0, "band_gap_eV": 5.95, "magnetic_order": "none"}, "notes_on_the_results": {"notes": ["On 64 k-points, with the screening and the empty bands cut off at 100 eV, G₀W₀'s gap is an unconverged 8.14 eV. Extrapolating the mesh, from 32 and 64 points, changes that by 0.00 eV. Extrapolating the basis, by runs with harder PAW files and cutoffs of up to 260 eV on a coarser mesh, and by a remainder that is fitted to higher cutoffs in small cells, changes it by +0.48 eV. The numerical error is about ±0.09 eV, mostly from the basis.", "Leaving out phonons usually makes so wide a gap wider than the real one, but G₀W₀ itself can fall short here, and the two errors then partly cancel: against measured gaps with the phonons' narrowing removed, G₀W₀ from r²SCAN was 0.3 eV too narrow in MgO and 0.9 in LiF."]}, "run_times": {"this_property": ["G₀W₀@r²SCAN quasiparticle energies with their ground state, 6 runs (6 atoms): from 7 s (4 k-points, 343 bands, 100 eV screening cutoff) to 49 s (4 k-points, 1,362 bands, 260 eV screening cutoff) on 4 vCPUs (Intel Xeon), summing to 2.5 min.", "r²SCAN single point with band energies (6 atoms, 64 k-points, bands at 8 k-points): 6 s on 4 vCPUs (Intel Xeon).", "r²SCAN+SOC single point with band energies (6 atoms, 64 k-points, with a search for the band edges over many further k-points): 6 s on 16 vCPUs (AMD EPYC).", "Together these used 12 vCPU-minutes."]}}